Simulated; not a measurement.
{"formula": "K4MgZnSn2", "space_group": "C2/m", "property": "orbital make-up of the electronic states", "method": {"name": "r²SCAN, with Löwdin's projections of the states", "program": "our DFT code", "known_error": "In our tests on 61 crystals, our DFT code and VASP agreed within 0.05 eV on a centre and 1 point on a share nine times in ten, but another choice of orbitals often changes a share by 10 to 60% of itself, and typically moves a centre by 0.1 eV, or by 0.3 for an early metal's d and 0.7 for a metal's p."}, "notes": ["Our DFT code projects the states on free atoms' orbitals, made orthogonal by Löwdin's method, and our own script averages over energy, so counts and shares are approximate.", "A shell's centre is the mean energy of the middle 80% of its filled states, over all its element's atoms, and its marks are the means around their 10% and 90% points. Its count includes its share of the bonds, so a formally empty shell has one too.", "In our tests against measurement (in arXiv:1505.05245 and arXiv:2007.11150), r²SCAN put the d states of Zn and Cd 1.6 to 3.2 eV too high.", "Energies are from the valence-band top, and states are counted down to −17 eV. A shell may have gaps between its marks, so its centre is a mean and needn't be a level. Weight in a distant band can pull a mark far out, and the centre too.", "The shares of the highest filled and the lowest empty state are means over any states that are degenerate with them. Those within 0.3 eV can differ, since a flatter band nearby can outweigh that state.", "These states are calculated without spin–orbit coupling, which would split Sn 5p."], "caution": "Some of these results are doubtful; see the notes after them.", "values": {"filled_shells": {"K 3p": {"electrons_per_atom": 6.0, "centre_eV": -15.28, "lower_mark_eV": -15.4, "upper_mark_eV": -15.2}, "Zn 3d": {"electrons_per_atom": 10.0, "centre_eV": -7.11, "lower_mark_eV": -7.5, "upper_mark_eV": -6.8}, "Sn 5s": {"electrons_per_atom": 1.7, "centre_eV": -6.53, "lower_mark_eV": -7.8, "upper_mark_eV": -3.4}, "Sn 5p": {"electrons_per_atom": 4.1, "centre_eV": -1.05, "lower_mark_eV": -2.9, "upper_mark_eV": -0.3}}, "shares_within_0.3_eV_of_the_valence_band_top_percent": {"Sn 5p": 86, "the rest": 14}, "shares_within_0.3_eV_of_the_conduction_band_bottom_percent": {"Sn 5p": 16, "Sn 5s": 1, "the rest": 83}, "shares_of_the_highest_filled_state_percent": {"Sn 5p": 91, "the rest": 8}, "shares_of_the_lowest_empty_state_percent": {"Sn 5p": 17, "Sn 5s": 1, "the rest": 81}}, "structure": {"cell": {"a": 8.6, "b": 10.95, "c": 6.298, "beta": 91.7}, "sites": [["K", "8j", 0.1384, 0.329, 0.7468], ["Mg", "2a", 0, 0, 0], ["Zn", "2c", 0, 0, 0.5], ["Sn", "4i", 0.2527, 0, 0.7385]], "relaxed_in": "r²SCAN", "starting_structure": "a calculated one from the Open Quantum Materials Database"}, "ground_state": {"method": "r²SCAN", "program": "our DFT code", "energy_above_hull_meV_per_atom": 0, "magnetic_order": "none"}, "notes_on_the_results": {"notes": ["The highest energy at which K 3p holds most of the states is −15.13 eV, and the next band begins 7.20 eV above that.", "The rest of the states lies in shells that aren't named, such as most elements' outer s, or in no orbital, as between the atoms. At the conduction-band bottom it is so large that the named shells are a poor description. Most metals' empty p shells aren't projected on, so their neighbours' counts and shares take in part of that weight.", "The remaining notes are on the crystal's structure and ground state.", "In r²SCAN, a gap as narrow as this crystal's is often half the real one, or less."]}, "run_times": {"this_property": ["Our DFT code, r²SCAN single point with density of states (8 atoms, 5×5×5 k-mesh, 576-point k-mesh for the density of states): 14 s on 16 vCPUs (AMD EPYC)."]}}